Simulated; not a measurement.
{"formula": "VRh3", "space_group": "Pmmn", "property": "optical response and colour of a metal", "method": {"name": "r²SCAN", "program": "dft", "known_error": "In our tests on 21 metals, its reflectance near 633 nm missed the measured one by 4 percentage points in the median, but by 19 to 28 in copper, TiN and AuAl₂, and in an earlier test by 38 in VN."}, "notes": ["The spectrum is that of independent particles, without local fields or spin–orbit coupling. The free electrons' damping isn't calculated, but taken as 0.1 eV. The transitions between bands are smeared by 0.1 eV, and their lifetimes, which would smooth peaks and dips, are left out.", "A reflectance is a flat surface's at normal incidence, and the colour is that of its mirror reflection in daylight. They and ε are means over polarisations. The film is free-standing and has that mean ε, and the sunlight is AM1.5G. The sphere is far smaller than the wavelength, and a value for a range is a mean over photon energy.", "The lowest plasmon is taken as the first energy at which ε₁ rises through zero with an ε₂ under 2, or under 5 if that zero is sharp. The strongest peak of energy loss can lie far higher. Over 8 eV ε₁ often grazes zero, so the plasmon can be many eV wide, and another zero could have counted. Its energy hasn't been tested against measurement."], "caution": "The crystal's structure or ground state is in some doubt; see the notes after the results.", "values": {"unscreened_plasma_energy_of_free_electrons_eV": 4.21, "least_unscreened_plasma_energy_over_polarisations_eV": 3.75, "polarisation_of_plasmon_and_onset": "along b", "lowest_plasmon_eV": 10.03, "interband_onset_eV": null, "reflectance_percent": {"450 nm": 72, "550 nm": 72, "633 nm": 71, "650 nm": 70}, "permittivity_at_633_nm": {"ε1": -3.4, "ε2": 62}, "interband_ε2": {"0.5 eV": 84, "0.75 eV": 69, "1 eV": 65, "1.25 eV": 65, "1.5 eV": 60, "2 eV": 61, "3 eV": 27, "5 eV": 7.1}, "plasmonic_quality_−ε1/ε2_at_633_nm": 0.05, "colour_CIELAB": {"L*": 88, "a*": -1, "b*": -1, "C*": 1}, "sunlight_absorbed_by_an_opaque_piece_percent": 30, "daylight_through_a_10_nm_film_percent": 6, "width_of_hyperbolic_range_eV": 0.0, "absorption_of_a_small_sphere_in_water_um2_per_um3": {"400 to 700 nm": 5.7, "700 to 1350 nm": 2.1}, "mean_interband_ε2_from_800_to_2500_nm": 67}, "structure": {"origin_choice": 2, "cell": {"a": 4.265, "b": 5.396, "c": 4.674}, "sites": [["V", "2a", 0.25, 0.25, 0.1691], ["Rh", "2b", 0.25, 0.75, 0.1631], ["Rh", "4e", 0.25, 0.0028, 0.6714]], "relaxed_in": "r²SCAN", "starting_structure": "a calculated one from the Alexandria database"}, "ground_state": {"method": "r²SCAN", "program": "dft", "energy_above_hull_meV_per_atom": 43, "magnetic_order": "none"}, "notes_on_the_results": {"notes": ["The free electrons' plasma energy is 4.21 eV (3.7 along a, 4.6 along b and 4.2 along c). The plasmon is given for light polarised along b, where the crystal conducts best. That polarisation's ε₁ first rises through zero at 0.84 eV, but with an ε₂ of 57 that is too damped to count as a plasmon. The lowest zero that is sharp, or has little loss, is the plasmon at 10.03 eV.", "For light polarised along b, the ε₂ of the transitions between bands is already over 1 at 0.3 eV, the lowest energy that is looked at, so no onset is given. A clear window, in which it stays under 1 just above the plasmon, is looked for only where the plasmon lies under 5 eV.", "At 633 nm, depending on the polarisation, it reflects 72% along a, 69% along b and 71% along c, a contrast of 3 points.", "The absorption of a small sphere of it in water has no strong, clear peak between 0.5 and 5 eV, but rises to 50 μm² per μm³ by 5 eV. The sphere's plasmon needs ε₁ near −3.5 and a small ε₂.", "From 0.47 eV to 0.84 eV, ε₁ is negative for one polarisation and positive for another, and that is the widest of several such stretches. But to count as hyperbolic it has to be larger in size than ε₂ in both, and no such range is 0.05 eV wide. Within that stretch it comes nearest at 0.56 eV, where ε is 22 + 83i along a, −24 + 99i along b and −21 + 82i along c.", "The remaining notes are on the crystal's structure and ground state.", "The crystal lies 43 meV per atom above another structure of this formula, one from the Materials Project in space group P6_3/mmc.", "Another structure of this formula, a measured one (COD 1523066) in space group Pm-3m, lies 34 meV per atom below the crystal."]}, "run_times": {"this_property": ["r²SCAN single point with independent-particle optics (8 atoms, 560 k-points, 280-point k-mesh for the optics, 141 bands, k·p interpolation between the k-points): 3.0 min on 4 vCPUs (Intel Xeon)."]}}